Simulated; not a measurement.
{"formula": "Cu2CdGeTe4", "space_group": "I-42m", "property": "point defect", "of": {"defect": "In on Cd's site"}, "method": {"name": "HSE06 supercell at one k-point, with the atoms held where r²SCAN+rVV10 left them after a search in PBEsol, and corrected for its size", "program": "VASP 6.6.1, with our DFT code for the band gap and the permittivities, and pydefect 0.10.1 for the correction", "known_error": "Twenty donors' levels were 0.13 eV from measured ones on average, but the eight deeper than 0.1 eV were 0.3 off and the worst 1.2."}, "notes": ["Charges from +1 to −1 were calculated, in a supercell of 48 atoms whose images lie 11.4 Å apart. There, at one mean-value k-point, away from Γ, VASP relaxed seven defect structures with PBEsol, and then, with r²SCAN+rVV10, the best at each charge that the defect held. A relaxation stops, often at its first step in the second functional, once it is predicted to gain under 4 meV more in the first or 8 meV in the second, and that gain is counted. One that runs out of steps may have up to 50 meV left. The size correction (after Kumagai and Oba) uses a static permittivity of 13.0 to 13.9 by axis, from our DFT code's perturbation theory with r²SCAN. That functional gives this crystal a direct gap of only 0.22 eV, so the permittivity is a rough one, from a coarse k-mesh that avoids the points of high symmetry.", "Only the nearest neighbours are listed, so longer bonds may be left out.", "A shallow level's depth isn't the hybrid's own, since the model takes its mass and permittivity from the study in r²SCAN.", "The remaining notes are on the crystal's structure and ground state.", "r²SCAN+rVV10 puts Cu's and Ag's filled d levels too high, so such a compound's gap is typically 0.6 to 1.1 eV too narrow, and can close.", "With spin–orbit coupling a gap in r²SCAN+rVV10 is usually too narrow, so it needn't be nearer the real one than the gap without."], "caution": "Some of these results are doubtful; see the notes after them.", "values": {"host_band_gap_eV": 0.68, "stable_charges": [1, 0], "transition_levels": [{"charges": "+1/0", "above_valence_band_eV": 0.67, "below_conduction_band_eV": 0.02, "kind": "shallow donor"}]}, "structure": {"cell": {"a": 6.151, "c": 11.914}, "sites": [["Cu", "4d", 0, 0.5, 0.25], ["Cd", "2a", 0, 0, 0], ["Ge", "2b", 0, 0, 0.5], ["Te", "8i", 0.2359, 0.2359, 0.3623]], "relaxed_in": "r²SCAN+rVV10", "starting_structure": "a calculated one from the Materials Project"}, "ground_state": {"method": "r²SCAN+rVV10", "program": "our DFT code", "energy_above_hull_meV_per_atom": 13, "magnetic_order": "none"}, "notes_on_the_results": {"notes": ["VASP then ran HSE06 on two of the defect's structures and on the perfect cell, with the atoms held. Those are the states that were stable in r²SCAN or might become so, and the hybrid hasn't tested any other charge. The valence-band top is the perfect cell's highest level, moved by r²SCAN's step from its k-point to the true top, and the gap of 0.7 eV is HSE06's by our DFT code. Spin–orbit coupling is left out, and may narrow that gap by up to a few tenths of an eV.", "As the Fermi level rises through the gap, the defect's charge goes from +1 to 0. (+1/0) is shallow: no deeper state of its electron was found, and a hydrogen-like model with a calculated band mass of 0.21 free-electron masses binds it by roughly 0.016 eV. No negative state was found to be stable in the gap.", "Counting from the valence-band top, the study from r²SCAN+rVV10's energies, in the same gap, has (+1/0) shallow, about 0.016 eV from the conduction-band bottom by a hydrogen-like model.", "At a charge of +1, it has 4 Te at 2.82 Å, where Cd had 4 Te at 2.82 Å.", "In HSE06 some of the charge is in a band at a charge of 0, so that state is left out.", "At a charge of −1 the extra electrons spread widely from each of the search's usual starting structures that settled in PBEsol, whose conduction band lies too low. So three distorted starting structures were relaxed again at a k-point where that band lies 0.17 eV higher. None gave a settled structure with those electrons localised in the gap. A DX centre isn't ruled out.", "These further numbers aren't settled. A state at a charge of 0 isn't counted, since some of the charge is in a band. If it is counted, then by HSE06's own states, at +1 and 0, (+1/0) lies 0.29 eV inside the conduction band. The energy of so spread an electron depends on the cell. At its one k-point, the perfect crystal's lowest empty level lies 0.58 eV above the conduction-band bottom, and the electron gains up to 0.10 eV by exchange with itself."]}, "run_times": {"this_property": ["Our DFT code, r²SCAN single point, 2 runs (8 atoms): 18 s (75 k-points) and 19 s (200 k-points) on 4 vCPUs (Intel Xeon).", "Our DFT code, r²SCAN single point with band energies, 5 runs (8 atoms): from 10 s (5×5×5 k-mesh, bands at 7 k-points) to 24 s (75 k-points, bands at 4 k-points) on 4 vCPUs, summing to 88 s.", "Our DFT code, HSE06 single point with band energies, 2 runs (8 atoms, 75 k-points): 49 s (bands at 3 k-points) and 61 s (bands at 1 k-point) on 16 vCPUs.", "Our DFT code, HSE06 single point (8 atoms, 75 k-points): 29 s on 16 vCPUs (AMD EPYC).", "Our DFT code, r²SCAN DFPT permittivity and Born charges with their ground state (8 atoms, 32 k-points): 5.6 min on 4 vCPUs (AMD EPYC 9R45).", "Our DFT code, r²SCAN DFPT Γ-point phonons with their ground state (8 atoms, 32 k-points): 66 min on 4 vCPUs (AMD EPYC 7R43).", "pydefect, finite-size charge corrections, 7 runs: 2 to 3 s each on 4 vCPUs, summing to 18 s.", "Its runs, timed or not, include those on the perfect crystal, and the semilocal search for the defect's structures."]}}